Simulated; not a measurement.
{"formula": "Ni(IO3)2·2H2O", "space_group": "Pbca", "property": "effective masses", "method": {"name": "r²SCAN+rVV10 without spin–orbit coupling or phonons, as the bare bands' conductivity masses, averaged over each edge's carriers at 300 K", "program": "The DFT code and BoltzTraP2 26.3.1", "known_error": "We have no test on magnets or on bands as narrow as its holes', whose masses depend strongly on the functional, and whose real carriers often hop as small polarons."}, "notes": ["The layers lie in the ab plane.", "A carrier's mass is the harmonic mean over directions.", "The distance to the next band is the least at one k-point, among the states within 0.1 eV of the edge.", "Spin–orbit coupling on its heavy atoms can change the masses markedly.", "The moments are held in their order, which a real crystal may have lost at 300 K. Another order, even of nearly the same energy, can halve or double a heavy mass.", "Values are capped at 50 mₑ. A heavier mass is only rough, and the interpolation's noise can make it far too light.", "The remaining notes are on the crystal's structure and ground state.", "Without a U, the gap in r²SCAN+rVV10 of a compound with moments on an open d shell can be several times too narrow.", "r²SCAN+rVV10 can choose the wrong magnetic order, or give one to a crystal that really has none."], "values": {"electron_mass_mₑ": 0.66, "electron_masses_by_direction_mₑ": {"along b": 0.37, "along a": 0.92, "along c": 1.4}, "electron_mass_within_layers_mₑ": 0.53, "electron_density_of_states_mass_mₑ": 0.74, "effective_density_of_conduction_states_at_300_K_per_cm3": 1.6e+19, "conduction_bottom_at": "Γ", "distance_to_the_next_conduction_band_of_its_spin_eV": 0.23, "hole_mass_mₑ": 7.7, "hole_masses_by_direction_mₑ": {"along b": 3.6, "along a": 9.0, "along c": "over 50"}, "hole_mass_within_layers_mₑ": 5.2, "hole_density_of_states_mass_mₑ": 9.1, "effective_density_of_valence_states_at_300_K_per_cm3": 6.8e+20, "valence_top_at": "Γ", "distance_to_the_next_valence_band_of_its_spin_eV": 0.0}, "structure": {"cell": {"a": 6.508, "b": 9.048, "c": 11.988}, "sites": [["Ni", "4a", 0, 0, 0], ["H", "8c", 0.2743, 0.0669, 0.1473], ["H", "8c", 0.249, 0.6053, 0.645], ["I", "8c", 0.2149, 0.2252, 0.3649], ["O", "8c", 0.0527, 0.7104, 0.4492], ["O", "8c", 0.1725, 0.7222, 0.2265], ["O", "8c", 0.1758, 0.0761, 0.8719], ["O", "8c", 0.2413, 0.0183, 0.5971]], "relaxed_in": "r²SCAN+rVV10", "starting_structure": "a measured one from the Crystallography Open Database"}, "ground_state": {"method": "r²SCAN+rVV10", "program": "dft", "energy_above_hull_meV_per_atom": 0, "magnetic_order": "antiferromagnetic"}, "notes_on_the_results": {"notes": ["Holes, whose edge lies at Γ: 3.65 mₑ along b, 8.97 along a and 210 along c, with a harmonic mean of 7.69. Within the layers the mass runs from 3.65 mₑ along b to 8.97 along a, with a harmonic mean of 5.19. Their density-of-states mass, with all bands and valleys, is 9.06 mₑ. At the edge's own wavevector, the next band of its spin lies 0.01 eV lower. Among the states within 0.1 eV of the edge, that vertical distance falls to zero."]}, "run_times": {"this_property": ["r²SCAN+rVV10 single point with band energies, 8 runs (60 atoms, 60 k-points, spin-polarised): from 71 s (bands at 32 k-points) to 4.6 min (bands at 160 k-points) on 16 vCPUs, summing to 25 min.", "BoltzTraP2, band interpolation and Boltzmann transport (60 atoms, 26 bands, 618 irreducible k-points): 24 s on 4 vCPUs (AMD EPYC).", "Together these used 6.7 vCPU-hours."]}}